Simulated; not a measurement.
{"formula": "Ba3Ti2O7", "space_group": "Fmm2", "property": "point defect", "of": {"defect": "Cl on O's site", "site": ["O", "8c", 0, 0.1861, 0.5142]}, "method": {"name": "r²SCAN supercell at one k-point, searched from several starting structures in PBEsol, relaxed in VASP, given its energies by single points in our DFT code, corrected for its size, and set against HSE06's band edges", "program": "VASP 6.6.1 for the supercells' structures, with our DFT code for their energies, our DFT code for the band edges and the permittivity, and pydefect 0.10.1 for the correction", "known_error": "Twenty donors' levels were 0.15 eV from measured ones on average, but the seven deeper than 0.1 eV were 0.4 off and the worst 1.4; formation energies were 0.5 eV off for Schottky and Frenkel pairs, nearly all in halides, and a like calculation of neutral oxygen vacancies was 0.8 eV off. All those tests but the oxygen vacancies' had VASP's energies for the supercells, and not our DFT code's. The cells weren't relaxed again in our DFT code, which would usually change the energies only slightly."}, "notes": ["Charges from +1 to −1 were calculated, in a supercell of 108 atoms whose images lie 12.1 Å apart. There, at one mean-value k-point, away from Γ, VASP relaxed nine defect structures with PBEsol, and then, with r²SCAN, the best at each charge that the defect held. A relaxation stops, often at its first step in the second functional, once it is predicted to gain under 4 meV more in the first or 8 meV in the second, and that gain is counted. One that runs out of steps may have up to 50 meV left. The size correction (after Kumagai and Oba) uses a static permittivity of 27 to 50 by axis. Of three sites it is on the one that is lowest at a charge of +1, by 0.83 and 1.46 eV in PBEsol. Its other charges were started only there, and on another site its levels may differ.", "The remaining notes are on the crystal's structure and ground state.", "The gap in r²SCAN is typically 20 to 30% too narrow, by our tests."], "caution": "Some of these results are doubtful; see the notes after them.", "structure": {"cell": {"a": 5.697, "b": 21.234, "c": 5.714}, "sites": [["Ba", "4a", 0, 0, 0], ["Ba", "8c", 0, 0.1835, 0.0014], ["Ti", "8c", 0, 0.095, 0.4882], ["O", "4a", 0, 0, 0.5147], ["O", "8c", 0, 0.1861, 0.5142], ["O", "16e", 0.245, 0.0945, 0.2659]], "relaxed_in": "r²SCAN", "starting_structure": "a calculated one from the Materials Project"}, "values": {"host_band_gap_eV": 3.87, "stable_charges": [1, 0], "further_charges_may_be_stable": true, "transition_levels": [{"charges": "+1/0", "above_valence_band_eV": 3.85, "below_conduction_band_eV": 0.02, "kind": "shallow donor"}], "formation_energy_with_fermi_level_at_valence_band_top_eV": {"+1": -2.36, "0": 1.5}, "formation_energy_with_fermi_level_in_mid_gap_eV": -0.42, "growth_for_these_energies": {"favours_the_defect": "most", "chemical_potentials_from_elements_at_0_K_eV": {"Cl": -4.2, "O": -5.41}, "in_equilibrium_with": ["solid BaTiO₃ from the Materials Project", "solid Ti₂O from the Materials Project", "solid Ba₄OCl₆ from the Materials Project"]}}, "ground_state": {"method": "r²SCAN", "program": "our DFT code", "energy_above_hull_meV_per_atom": 5, "magnetic_order": "none"}, "notes_on_the_results": {"notes": ["Aligned by the mean electrostatic potential, HSE06's valence-band top lies 0.72 eV below r²SCAN's, and its conduction-band bottom 0.43 eV above r²SCAN's, whose gap is 2.72 eV with the supercell's settings. Unless it is said below, a deep level stays put while those edges move, so its depth changes by that edge's shift.", "The formation energies and levels are from single points in our DFT code with r²SCAN, at the same k-point, on the structures that VASP relaxed: the perfect cell's and the defect's at a charge of +1. The elements' energies are our DFT code's too, as the chemical potentials are. The structures, the spins, the orbitals that decide which states count and the band masses are VASP's. So are r²SCAN's own gap and band edges above, and the energy by which the perfect crystal traps a carrier, which therefore compares only roughly with the energies here.", "The level (+1/0) is shallow: no deeper state of its electron was found by a search that began in PBEsol, and a hydrogen-like model with a calculated band mass of 1.3 free-electron masses binds it by roughly 0.015 eV.", "At a charge of +1, it has 1 Ti at 2.52 Å, 5 Ba at 2.75 to 3.04 Å and 4 O at 3.00 to 3.02 Å, where O had 1 Ti at 1.94 Å, 5 Ba at 2.77 to 2.93 Å and 4 O at 2.78 to 2.82 Å, and lies 0.3 Å off the site.", "These energies put the crystal 5 meV per atom above its competing phases of other formulas, which is within the functional's error, so it is taken as level with them, which narrows the chemical potentials' range or fixes them.", "At a charge of −1 the extra electrons spread widely from each of the search's usual starting structures that settled in PBEsol, whose conduction band lies too low. So three distorted starting structures were relaxed again at a k-point where that band lies 0.39 eV higher. None gave a settled structure with those electrons localised in the gap. A DX centre isn't ruled out.", "Cl₂ and O₂ are taken as no richer than at 1000 K and 1 bar, and all else is at 0 K. With the Fermi level less than 2.36 eV above the valence-band top its energy is below zero, so it would form until it had pushed the Fermi level back.", "By this method, one electron traps itself in the perfect crystal by perhaps 0.24 eV, which is more than a shallow level here binds it. So it may trap itself beside the defect too, and that level be deeper. Only the nearest neighbours are listed, so longer bonds may be left out. In such a compound of Ti, HSE06's gap may be too wide as well as too narrow, and the levels' depths err with it. The edges' error also passes into the formation energies of charged states, and of those with a shallow or localised carrier."]}, "run_times": {"this_property": ["Our DFT code, r²SCAN single point, 3 runs: from 15 s (12 atoms, 64 k-points) to 2.5 min (108 atoms, 1 k-point) on 4 vCPUs (Intel Xeon), summing to 3.6 min.", "Our DFT code, HSE06 single point with band energies (12 atoms, 64 k-points, bands at 2 k-points): 19 min on 16 vCPUs (AMD EPYC).", "Our DFT code, r²SCAN single point with band energies (12 atoms, 135 k-points, bands at 4 k-points): 16 s on 4 vCPUs (AMD EPYC).", "Our DFT code, r²SCAN DFPT Γ-point phonons, permittivity and Born charges with their ground state (12 atoms, 96 k-points, further k-points of its own for the field's response): 36 s on 16 vCPUs (AMD EPYC).", "pydefect, finite-size charge corrections, 9 runs: 2 to 3 s each on 4 vCPUs (AMD EPYC), summing to 20 s.", "Its runs, timed or not, include those on the perfect crystal, and any on an element, but not those behind its hull of competing phases."]}}